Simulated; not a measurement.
{"formula": "CuInZrS3", "space_group": "P2_1/m", "property": "band gap", "method": {"name": "HSE06, without phonons or spin–orbit coupling, but for the values that name the coupling", "program": "dft", "known_error": "In our tests on nine compounds of Cu with an early transition metal, HSE06 was usually too wide, by 0.3 eV on average, and in two such oxides of Ag it was within 0.25."}, "notes": ["HSE06's band edges were sought on its k-mesh, at points where the ground state's bands lie at or near their edges, and where its own levels pointed to a narrower gap. So a place that symmetry doesn't fix is usually taken from those bands, and is only rough.", "Coordinates of k are in the reciprocal axes of the conventional cell."], "structure": {"cell": {"a": 7.804, "b": 3.725, "c": 9.836, "beta": 112.27}, "sites": [["Cu", "2e", 0.0765, 0.25, 0.1023], ["In", "2e", 0.2819, 0.25, 0.8049], ["Zr", "2e", 0.6973, 0.25, 0.6631], ["S", "2e", 0.0774, 0.25, 0.3362], ["S", "2e", 0.5534, 0.25, 0.3725], ["S", "2e", 0.7623, 0.25, 0.9333]], "relaxed_in": "r²SCAN", "starting_structure": "a calculated one from the Open Quantum Materials Database"}, "values": {"band_gap_eV": 1.19, "gap_type": "indirect", "valence_top_at": "zone-boundary point k = (0.5, 0, −0.5)", "conduction_bottom_at": "near k = (0.11, 0, 0.2)", "least_direct_gap_eV": 1.38, "least_direct_gap_at": "near k = (0.07, 0, 0.12)", "band_gap_with_spin_orbit_eV": 1.19}, "ground_state": {"method": "r²SCAN", "program": "dft", "energy_above_hull_meV_per_atom": 49, "band_gap_eV": 0.67, "magnetic_order": "none"}, "notes_on_the_results": {"notes": ["Spin–orbit coupling doesn't change the gap in r²SCAN on this structure, and so is taken not to change HSE06's."]}, "run_times": {"this_property": ["HSE06 single point with band energies (12 atoms, 70 k-points, bands at 9 k-points): 33 s on 16 vCPUs (AMD EPYC).", "r²SCAN+SOC single point with band energies (12 atoms, 60 k-points, with a search for the band edges over many further k-points): 18 s on 16 vCPUs (AMD EPYC).", "Together these used 14 vCPU-minutes.", "Of these, the runs added for a study of the band edges with spin–orbit coupling (methods run: r²SCAN+SOC) used 4.8 vCPU-minutes.", "A calculation may also rest on runs that weren't added for it."]}}